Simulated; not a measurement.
{"formula": "NaSm(SeO3)(SeO4)", "space_group": "P2_1/c", "property": "electric field gradients and quadrupole couplings", "method": {"name": "r²SCAN", "program": "our DFT code", "known_error": "In our tests on 74 crystals, 83 quadrupole couplings of various elements lay typically 10% from the measured ones, and within 25% four times in five, though small ones can be far off."}, "notes": ["The gradients are for atoms at rest. Vzz is the tensor's principal value of largest size. A coupling is the size of eQVzz/h, for the isotope's tabulated quadrupole moment Q (Stone, IAEA, INDC(NDS)-0833, 2021). A site's number counts its element's sites in the structure's order.", "Any hyperfine field from the 4f moments of Sm is left out.", "The remaining notes are on the crystal's structure and ground state.", "Sm is calculated as trivalent, with its 4f electrons held in the core, so their moment and levels are left out. Its PAW file is pslibrary's, regenerated with an added f projector that was set by agreement with VASP.", "Sm's empty 4f level may really lie below the conduction band, and narrow the gap.", "The gap in r²SCAN is usually too narrow, unless a real 4f level lies inside it."], "caution": "Some of these results are doubtful; see the notes after them.", "structure": {"cell": {"a": 10.628, "b": 6.915, "c": 8.265, "beta": 91.28}, "sites": [["Na", "4e", 0.0634, 0.1263, 0.3113], ["Sm", "4e", 0.4164, 0.6522, 0.6948], ["Se", "4e", 0.1601, 0.644, 0.4584], ["Se", "4e", 0.328, 0.1723, 0.5539], ["O", "4e", 0.0568, 0.6812, 0.953], ["O", "4e", 0.1166, 0.0276, 0.834], ["O", "4e", 0.1875, 0.5661, 0.6455], ["O", "4e", 0.3051, 0.7224, 0.4221], ["O", "4e", 0.3419, 0.1174, 0.3577], ["O", "4e", 0.4082, 0.5025, 0.1607], ["O", "4e", 0.4478, 0.1581, 0.0652]], "relaxed_in": "r²SCAN", "starting_structure": "a measured one from the Crystallography Open Database"}, "values": {"sites": {"Na": {"Vzz_1e21_V_per_m2": 1.07, "asymmetry": 0.86, "Vzz_axis": "at 82° to its shortest bond (to O)", "isotope": "23Na", "quadrupole_coupling_size_MHz": 2.69, "highest_NQR_line_MHz": 1.5}, "Sm": {"Vzz_1e21_V_per_m2": null}, "Se1": {"Vzz_1e21_V_per_m2": 4.68, "asymmetry": 0.51}, "Se2": {"Vzz_1e21_V_per_m2": -36.7, "asymmetry": 0.11}, "O1": {"Vzz_1e21_V_per_m2": 17.3, "asymmetry": 0.07, "isotope": "17O", "quadrupole_coupling_size_MHz": 10.7, "highest_NQR_line_MHz": 3.22}, "O2": {"Vzz_1e21_V_per_m2": 17.4, "asymmetry": 0.09, "isotope": "17O", "quadrupole_coupling_size_MHz": 10.8, "highest_NQR_line_MHz": 3.22}, "O3": {"Vzz_1e21_V_per_m2": 16.2, "asymmetry": 0.07, "isotope": "17O", "quadrupole_coupling_size_MHz": 10.0, "highest_NQR_line_MHz": 3.01}, "O4": {"Vzz_1e21_V_per_m2": 16.2, "asymmetry": 0.19, "isotope": "17O", "quadrupole_coupling_size_MHz": 10.0, "highest_NQR_line_MHz": 2.98}, "O5": {"Vzz_1e21_V_per_m2": 13.6, "asymmetry": 0.22, "isotope": "17O", "quadrupole_coupling_size_MHz": 8.44, "highest_NQR_line_MHz": 2.51}, "O6": {"Vzz_1e21_V_per_m2": 13.6, "asymmetry": 0.33, "isotope": "17O", "quadrupole_coupling_size_MHz": 8.39, "highest_NQR_line_MHz": 2.46}, "O7": {"Vzz_1e21_V_per_m2": 13.0, "asymmetry": 0.02, "isotope": "17O", "quadrupole_coupling_size_MHz": 8.02, "highest_NQR_line_MHz": 2.41}}}, "ground_state": {"method": "r²SCAN", "program": "our DFT code", "energy_above_hull_meV_per_atom": 0, "magnetic_order_without_4f_moments": "none"}, "notes_on_the_results": {"notes": ["In 10²¹ V/m², Vzz comes out as +11.1 (asymmetry 0.96) at Sm. That isn't given as a value, since the 4f electrons are frozen as a round shell, which leaves out their own gradient.", "Where the asymmetry is near 1, Vzz's sign and axis say little."]}, "run_times": {"this_property": ["Our DFT code, r²SCAN single point with electric field gradients (44 atoms, 72 k-points): 36 s on 16 vCPUs (Intel Xeon)."]}}